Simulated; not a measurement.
{"formula": "MgRh4CuGa2", "space_group": "P4/mmm", "property": "optical response and colour of a metal", "method": {"name": "r²SCAN", "program": "dft", "known_error": "In our tests on 21 metals, its reflectance near 633 nm missed the measured one by 4 percentage points in the median, but by 19 to 28 in copper, TiN and AuAl₂, and in an earlier test by 38 in VN."}, "notes": ["The spectrum is that of independent particles, without local fields or spin–orbit coupling. The free electrons' damping isn't calculated, but taken as 0.1 eV. The transitions between bands are smeared by 0.1 eV, and their lifetimes, which would smooth peaks and dips, are left out.", "A reflectance is a flat surface's at normal incidence, and the colour is that of its mirror reflection in daylight. They and ε are means over polarisations. The film is free-standing and has that mean ε, and the sunlight is AM1.5G. The sphere is far smaller than the wavelength, and a value for a range is a mean over photon energy.", "The lowest plasmon is taken as the first energy at which ε₁ rises through zero with an ε₂ under 2, or under 5 if that zero is sharp. The strongest peak of energy loss can lie far higher. Over 8 eV ε₁ often grazes zero, so the plasmon can be many eV wide, and another zero could have counted. Its energy hasn't been tested against measurement."], "values": {"unscreened_plasma_energy_of_free_electrons_eV": 5.16, "least_unscreened_plasma_energy_over_polarisations_eV": 4.76, "polarisation_of_plasmon_and_onset": "across c", "lowest_plasmon_eV": 18.82, "interband_onset_eV": null, "reflectance_percent": {"450 nm": 51, "550 nm": 51, "633 nm": 51, "650 nm": 52}, "permittivity_at_633_nm": {"ε1": -0.54, "ε2": 17}, "interband_ε2": {"0.5 eV": 52, "0.75 eV": 41, "1 eV": 23, "1.25 eV": 17, "1.5 eV": 16, "2 eV": 16, "3 eV": 12, "5 eV": 4.8}, "plasmonic_quality_−ε1/ε2_at_633_nm": 0.03, "colour_CIELAB": {"L*": 77, "a*": 0, "b*": 0, "C*": 0}, "sunlight_absorbed_by_an_opaque_piece_percent": 40, "daylight_through_a_10_nm_film_percent": 27, "width_of_hyperbolic_range_eV": 0.0, "absorption_of_a_small_sphere_in_water_um2_per_um3": {"400 to 700 nm": 18, "700 to 1350 nm": 6.9}, "mean_interband_ε2_from_800_to_2500_nm": 28}, "structure": {"cell": {"a": 4.24, "c": 5.99}, "sites": [["Mg", "1a", 0, 0, 0], ["Rh", "4i", 0, 0.5, 0.2566], ["Cu", "1d", 0.5, 0.5, 0.5], ["Ga", "1b", 0, 0, 0.5], ["Ga", "1c", 0.5, 0.5, 0]], "relaxed_in": "r²SCAN", "starting_structure": "a calculated one from the Open Quantum Materials Database"}, "ground_state": {"method": "r²SCAN", "program": "dft", "energy_above_hull_meV_per_atom": 10, "magnetic_order": "none"}, "notes_on_the_results": {"notes": ["The free electrons' plasma energy is 5.16 eV (5.4 across c and 4.8 along c). The plasmon is given for light polarised across c, where the crystal conducts best. That polarisation's ε₁ first rises through zero at 4.90 eV, but with an ε₂ of 5.1 that is too damped to count as a plasmon. The lowest zero that is sharp, or has little loss, is the plasmon at 18.82 eV.", "Up to 8 eV, the mean ε₂ of the transitions between bands has a local peak of 7.5 at 5.7 eV. For light polarised across c, the ε₂ of the transitions between bands is already over 1 at 0.3 eV, the lowest energy that is looked at, so no onset is given. A clear window, in which it stays under 1 just above the plasmon, is looked for only where the plasmon lies under 5 eV.", "Between 0.5 and 5 eV, a small sphere of it in water absorbs with its most prominent peak at 4.72 eV, where its cross-section for each volume is 72 μm² per μm³ and ε is −0.68 + 5.2i. The sphere's plasmon needs ε₁ near −3.5 and a small ε₂.", "From 5.76 eV to 5.87 eV, ε₁ is negative for one polarisation and positive for another. But to count as hyperbolic it has to be larger in size than ε₂ in both, and no such range is 0.05 eV wide. Within that stretch it comes nearest at 5.80 eV, where ε is 0.75 + 7.4i across c and −0.17 + 7.0i along c."]}, "run_times": {"this_property": ["r²SCAN single point with independent-particle optics (8 atoms, 500 k-points, 118 bands, k·p interpolation between the k-points): 88 s on 4 vCPUs (AMD EPYC)."]}}